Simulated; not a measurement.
{"formula": "Li3NiCoMnO6", "space_group": "C2", "property": "the optical frequencies, with the atoms that move in each", "method": {"name": "lattice dynamics at Γ, starting from the crystal as relaxed in BEEF-vdW", "program": "VASP 6.6.1", "run_in": "BEEF-vdW", "as_run": ["VASP calculated the vibrations at Γ from displacements in BEEF-vdW, for the relaxed crystal, in its magnetic order."], "in_general": "The harmonic frequencies at the zone centre of the primitive cell are calculated in the ground state's own method and magnetic order, for a metal or an insulator. They leave out the longitudinal shift, anharmonicity and the rest of the zone, so they can't show that a crystal is stable. Against 15 or more crystals' measurements, r²SCAN's and HSE06's highest frequency was typically 2 or 3% off, more if soft. Our DFT code gives the force constants, or VASP the forces on displaced atoms, from which our own scripts take them. The scripts impose the crystal's symmetry and the acoustic sum rule, and find the modes.", "caveats": ["The real crystal has Ni, Co and Mn mixed on one site. This is an ordered model of it."]}, "notes": ["VASP calculated the vibrations at Γ from displacements in BEEF-vdW, for the relaxed crystal, in its magnetic order."], "structure": {"cell": {"a": 5.034, "b": 8.674, "c": 5.061, "beta": 109.52}, "sites": [["Li", "2a", 0, 0, 0], ["Li", "2a", 0, 0.3316, 0], ["Li", "2a", 0, 0.6718, 0], ["Ni", "2b", 0, 0.1672, 0.5], ["Co", "2b", 0, 0.8332, 0.5], ["Mn", "2b", 0, 0.4994, 0.5], ["O", "4c", 0.2235, 0.6648, 0.7271], ["O", "4c", 0.2472, 0.4913, 0.2778], ["O", "4c", 0.2509, 0.3435, 0.7256]], "relaxed_in": "BEEF-vdW", "starting_structure": "a calculated one from the Materials Project"}, "values": {"lowest_optical_vibration_at_Γ_in_cm⁻¹": 168, "highest_vibration_at_Γ_without_the_longitudinal_shift_in_cm⁻¹": 561}, "notes_on_the_results": {"notes": ["Optical vibrations at Γ in cm⁻¹, each with the element that has the largest share of its kinetic energy: 168 (51% Ni), 188 (72% Li), 215 (91% Li), 238 (32% Li), 253 (68% Ni), 254 (64% Ni), 288 (59% Li), 297 (38% Li), 305 (37% Mn), 323 (74% Li), 332 (90% Li), 349 (48% O), 354 (51% Li), 363 (71% O), 372 (47% O), 373 (60% O), 389 (68% Li), 410 (57% Li), 411 (84% O), 415 (78% O), 424 (88% O), 437 (84% O), 445 (80% O), 456 (76% O), 460 (69% O), 474 (95% O), 477 (97% O), 488 (95% O), 500 (77% O), 507 (83% O), 521 (98% O), 529 (41% O), 561 (100% O). In a polar crystal these are the transverse frequencies.", "Each element's frequency in cm⁻¹, if one of its atoms moved in every primitive cell, all in step, with the other atoms held, as a root mean square over sites and directions: Li 329, Ni 233, Co 331, Mn 322 and O 432. The root mean square of all the frequencies at Γ, with the three acoustic ones as zero, is 378 cm⁻¹."]}, "run_times": {"this_calculation": ["VASP, BEEF-vdW forces in one displaced cell for Γ phonons, 42 runs (24 atoms, 108 k-points, spin-polarised): 12 to 19 min each on 16 vCPUs, summing to 10 h."]}}